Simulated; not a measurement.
{"formula": "GaTe", "space_group": "C2/m", "property": "the optical frequencies, with the atoms that move in each", "method": {"name": "lattice dynamics at Γ, starting from the crystal as relaxed in rev-vdW-DF2", "program": "VASP 6.6.1", "run_in": "rev-vdW-DF2", "as_run": ["VASP calculated the vibrations at Γ from displacements in rev-vdW-DF2, for the relaxed crystal."], "in_general": "The harmonic frequencies at the zone centre of the primitive cell are calculated in the ground state's own method and magnetic order, for a metal or an insulator. They leave out the longitudinal shift, anharmonicity and the rest of the zone, so they can't show that a crystal is stable. Against 15 or more crystals' measurements, r²SCAN's and HSE06's highest frequency was typically 2 or 3% off, more if soft. Our DFT code gives the force constants, or VASP the forces on displaced atoms, from which our own scripts take them. The scripts impose the crystal's symmetry and the acoustic sum rule, and find the modes."}, "notes": ["VASP calculated the vibrations at Γ from displacements in rev-vdW-DF2, for the relaxed crystal."], "structure": {"cell": {"a": 17.429, "b": 4.133, "c": 10.509, "beta": 103.62}, "sites": [["Ga", "4i", 0.0634, 0, 0.0821], ["Ga", "4i", 0.2591, 0, 0.7008], ["Ga", "4i", 0.3638, 0, 0.581], ["Te", "4i", 0.0384, 0, 0.3286], ["Te", "4i", 0.3427, 0, 0.3202], ["Te", "4i", 0.3423, 0, 0.9515]], "relaxed_in": "rev-vdW-DF2", "starting_structure": "a measured one from the Crystallography Open Database"}, "values": {"lowest_optical_vibration_at_Γ_in_cm⁻¹": 38, "highest_vibration_at_Γ_without_the_longitudinal_shift_in_cm⁻¹": 269}, "notes_on_the_results": {"notes": ["Optical vibrations at Γ in cm⁻¹, each with the element that has the largest share of its kinetic energy: 38 (63% Te), 39 (63% Te), 39 (64% Te), 48 (64% Te), 49 (71% Te), 53 (61% Te), 60 (64% Te), 62 (61% Te), 64 (61% Te), 71 (66% Te), 85 (55% Te), 87 (81% Te), 101 (94% Te), 107 (96% Te), 108 (92% Te), 131 (53% Te), 142 (58% Te), 149 (58% Ga), 155 (64% Ga), 157 (63% Ga), 160 (62% Ga), 161 (63% Ga), 165 (64% Ga), 166 (63% Ga), 170 (70% Ga), 186 (71% Ga), 194 (70% Ga), 199 (75% Ga), 201 (73% Ga), 204 (80% Ga), 252 (96% Ga), 261 (95% Ga), 269 (93% Ga). In a polar crystal these are the transverse frequencies.", "Each element's frequency in cm⁻¹, if one of its atoms moved in every primitive cell, all in step, with the other atoms held, as a root mean square over sites and directions: Ga 167 and Te 110. The root mean square of all the frequencies at Γ, with the three acoustic ones as zero, is 141 cm⁻¹."]}, "run_times": {"this_calculation": ["VASP, rev-vdW-DF2 forces in one displaced cell for Γ phonons, 48 runs (12 atoms): from 2.2 min (120 k-points) to 18 min (480 k-points) on 16 vCPUs, summing to 5.6 h."]}}